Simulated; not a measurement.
{"formula": "Tl3AcAs2O6", "space_group": "P-3m1", "property": "effective masses", "method": {"name": "r²SCAN without spin–orbit coupling or phonons, as the bare bands' conductivity masses, averaged over each edge's carriers at 300 K", "program": "The DFT code and BoltzTraP2 26.3.1", "known_error": "Without spin–orbit coupling, masses in compounds of Tl, Pb, Bi, Po or At can be far off, and in our tests on two lead chalcogenides were about four times the measured ones or more."}, "notes": ["A carrier's mass is the harmonic mean over directions.", "The distance to the next band is the least at one k-point, among the states within 0.1 eV of the edge.", "Spin–orbit coupling on its heavy atoms can change the masses markedly.", "The remaining notes are on the crystal's structure and ground state.", "The gap in r²SCAN is typically 20 to 30% too narrow, by our tests.", "With spin–orbit coupling a gap in r²SCAN is usually too narrow, so it needn't be nearer the real one than the gap without."], "values": {"electron_mass_mₑ": 2.4, "electron_masses_by_direction_mₑ": {"in the ab plane": 2.3, "along c": 2.4}, "electron_density_of_states_mass_mₑ": 12, "effective_density_of_conduction_states_at_300_K_per_cm3": 9.8e+20, "conduction_bottom_at": "L", "distance_to_the_next_conduction_band_eV": 0.0, "hole_mass_mₑ": 1.2, "hole_masses_by_direction_mₑ": {"in the ab plane": 2.6, "along c": 0.59}, "hole_density_of_states_mass_mₑ": 3.4, "effective_density_of_valence_states_at_300_K_per_cm3": 1.6e+20, "valence_top_at": "M", "distance_to_the_next_valence_band_eV": 0.08}, "structure": {"cell": {"a": 6.161, "c": 7.306}, "sites": [["Tl", "1a", 0, 0, 0], ["Tl", "2d", "1/3", "2/3", 0.3279], ["Ac", "1b", 0, 0, 0.5], ["As", "2d", "1/3", "2/3", 0.8126], ["O", "6i", 0.1872, 0.8128, 0.6997]], "relaxed_in": "r²SCAN", "starting_structure": "a calculated one from the Alexandria database"}, "ground_state": {"method": "r²SCAN", "program": "dft", "energy_above_hull_meV_per_atom": 61, "magnetic_order": "none"}, "run_times": {"this_property": ["r²SCAN single point with band energies (12 atoms, 4×4×4 k-mesh, bands at 38 k-points): 17 s on 4 vCPUs (Intel Xeon).", "r²SCAN single point with band energies, 5 runs (12 atoms, 4×4×4 k-mesh): from 20 s (bands at 229 k-points) to 31 s (bands at 269 k-points) on 16 vCPUs (Intel Xeon), summing to 2.3 min.", "BoltzTraP2, band interpolation and Boltzmann transport (12 atoms, 5 bands, 769 irreducible k-points): 20 s on 4 vCPUs (AMD EPYC).", "Together these used 40 vCPU-minutes."]}}